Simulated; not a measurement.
{"formula": "Ta4Au2CN", "space_group": "P-3m1", "property": "Mössbauer parameters", "of": {"nucleus": "197Au"}, "method": {"name": "r²SCAN", "program": "dft", "known_error": "Those of linear gold(I) were 11 to 38% too small, and those of square-planar gold(III) up to 1.9 mm/s off, most of all where the measured one is near zero."}, "notes": ["Spin–orbit coupling is left out, which can move the gradients at and beside Ta and Au. In our tests it moved some heavy elements' by next to nothing, and Bi's in Bi₂Se₃ by over half.", "The line was fitted to shifts from −1.47 to +2.45 mm/s, so one outside that range may be further off."], "values": {"sites": {"Au": {"isomer_shift_mm_per_s": null, "quadrupole_splitting_mm_per_s": -4.36, "Vzz_1e21_V_per_m2": -41.1, "asymmetry": 0, "Vzz_axis": "along c"}}}, "structure": {"cell": {"a": 3.15, "c": 13.613}, "sites": [["Ta", "2d", "1/3", "2/3", 0.0874], ["Ta", "2d", "1/3", "2/3", 0.4156], ["Au", "2d", "1/3", "2/3", 0.7473], ["C", "1a", 0, 0, 0], ["N", "1b", 0, 0, 0.5]], "relaxed_in": "r²SCAN", "starting_structure": "a calculated one from the Open Quantum Materials Database"}, "ground_state": {"method": "r²SCAN", "program": "dft", "energy_above_hull_meV_per_atom": 103, "magnetic_order": "none"}, "notes_on_the_results": {"notes": ["The parameters are for atoms at rest. Velocities are for the γ ray of 77.3 keV. The splitting has the sign of eQVzz, for the ground level's tabulated quadrupole moment Q of +547 mb (Stone, IAEA, INDC(NDS)-0833, 2021).", "At Au the isomer shift comes out as +4.24 mm/s.", "By Löwdin's projections in the DFT code, Au's d orbitals hold 9.53 electrons, and dxy + dx²−y² − (dxz + dyz)/2 − dz² is +0.10, with z along the axis of Vzz. These counts move charge from anions to cations, so they compare only between sites with like neighbours, and to about 0.03 electron. A positive imbalance makes Vzz more positive, but uneven p orbitals, which aren't counted, often outweigh it.", "The isomer shift is against a source in Pt, from the density at the nucleus by a straight line that is fitted to the measured shifts of 12 sites. It misses those by nearly a fifth of their range, so the shift isn't given as a value."]}, "run_times": {"this_property": ["r²SCAN single point with electric field gradients (8 atoms, 3,528 k-points): 91 s on 4 vCPUs (Intel Xeon).", "r²SCAN single point with electric field gradients on a coarser k-mesh as a check (8 atoms, 2,000 k-points): 89 s on 4 vCPUs (Intel Xeon).", "r²SCAN single point (8 atoms, 972 k-points): 15 s on 4 vCPUs (AMD EPYC).", "Together these used 13 vCPU-minutes."]}}